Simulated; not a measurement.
{"formula": "Ca2Mg(PO4)2·2H2O", "space_group": "P-1", "property": "doping limits", "method": {"name": "r²SCAN supercells of the charged native defects, at one k-point, corrected for their size, and set against HSE06's band edges", "program": "VASP 6.6.1, with our DFT code for the band edges and the permittivity, and pydefect 0.10.1 for the correction", "known_error": "Where two crystals' limits differed by 0.75 eV or more, the one with the lower value had reached the higher measured carrier density in 26 of 26 p-type pairs, mostly against three oxides, and 36 of 47 n-type ones, and in wide gaps the limits can be too hopeful by 0.7 eV or more."}, "notes": ["A limit is the Fermi level at which the first of these native defects costs nothing, and says nothing of whether a dopant dissolves or is shallow.", "The remaining notes are on the crystal's structure and ground state.", "The gap in r²SCAN is typically 20 to 30% too narrow, by our tests."], "caution": "Some of these results are doubtful; see the notes after them.", "structure": {"cell": {"a": 5.438, "b": 5.718, "c": 6.779, "alpha": 107.44, "beta": 97.22, "gamma": 108.65}, "sites": [["Ca", "2i", 0.3479, 0.6987, 0.2391], ["Mg", "1a", 0, 0, 0], ["H", "2i", 0.0803, 0.1698, 0.6831], ["H", "2i", 0.1457, 0.1231, 0.3974], ["P", "2i", 0.3359, 0.6658, 0.7559], ["O", "2i", 0.0686, 0.9497, 0.2779], ["O", "2i", 0.1063, 0.666, 0.8719], ["O", "2i", 0.2799, 0.3769, 0.6144], ["O", "2i", 0.3655, 0.8425, 0.6244], ["O", "2i", 0.4038, 0.2543, 0.0713]], "relaxed_in": "r²SCAN", "starting_structure": "a measured one from the Crystallography Open Database"}, "values": {"host_band_gap_eV": 7.47, "p_type_limit_above_valence_band_eV": 1.58, "n_type_limit_below_conduction_band_eV": 3.31, "growth_for_these_limits": "the best for each doping", "are_only_lower_bounds": true}, "ground_state": {"method": "r²SCAN", "program": "our DFT code", "energy_above_hull_meV_per_atom": 0, "magnetic_order": "none"}, "notes_on_the_results": {"notes": ["The limits are from vacancies of Ca, Mg, H, P and O; the vacancy of a whole PO₄ ion; interstitial Ca, Mg, H, P and O; the antisites O on Ca, O on Mg, O on H, O on P, Ca on O, Mg on O, H on O, P on O, P on Ca, P on Mg, P on H, Mg on P, H on Ca, H on Mg and H on P. Of the sites of O, only three were calculated. Net charges are in brackets, with any spin. With its electrons paired, each is taken at its usual charges, or, if it has none, at growing charges of both signs, up to one that is too great for it, and beyond 4 only as far as its ions' full charges lead. Unpaired electrons are tried where one of those states has a level for them. A listed state needn't be the defect's stable one anywhere in the gap, and at a high charge may include carriers that the host traps beside it. No molecular ion was calculated as an interstitial. The supercell has 95 atoms, and its images lie 10.1 Å apart. There, at one mean-value k-point, away from Γ, VASP relaxed 193 defect structures with PBEsol, and then, with r²SCAN, each defect's best at each charge that it held. A relaxation stops, often at its first step in the second functional, once it is predicted to gain under 4 meV more in the first or 8 meV in the second, and that gain is counted. One that runs out of steps may have up to 50 meV left. The size correction (after Kumagai and Oba) uses a static permittivity of 7.0 to 9.0 by axis.", "Aligned by the mean electrostatic potential, HSE06's valence-band top lies 0.83 eV below r²SCAN's, and its conduction-band bottom 0.30 eV above r²SCAN's, whose gap is 6.35 eV with the supercell's settings. The chemical potentials are bounded by the crystal's competing phases, calculated in our DFT code with r²SCAN at 0 K, and by H₂ and O₂ at 1000 K and 1 bar, with free energies from CODATA and the NIST-JANAF tables. Any lower form of its own formula is ignored.", "p-type limit: 1.58 eV, counted from the valence-band top into the gap. With the Fermi level there, interstitial H (+) costs nothing. This is in the growth that favours p-type doping most, with chemical potentials, counted from the elements at 0 K, of −6.72 eV for Ca, −5.41 eV for Mg, −1.09 eV for H, −6.04 eV for P and −1.10 eV for O, in equilibrium with O₂ gas at 1000 K and 1 bar, solid Ca₅(PO₄)₃(OH) from the Materials Project, solid Mg₃(PO₄)₂ from the Materials Project and solid Mg₇(HPO₄)₄(PO₄)₂ from the Materials Project.", "In that growth, with the Fermi level at the valence-band top, the formation energies, in the order in which the donors would pin it, are −1.58 eV for interstitial H (+), −2.55 eV for the O vacancy (2+), −2.40 eV for the PO₄ vacancy (3+), −1.33 eV for interstitial Mg (2+), −2.35 eV for P on H (4+), −1.33 eV for P on Mg (3+), −1.34 eV for Ca on O (4+), −0.88 eV for interstitial P (5+), −0.17 eV for interstitial Ca (2+), −0.30 eV for Mg on O (4+), 0.31 eV for P on O (5+), 0.52 eV for interstitial P (4+, spin 1/2), 0.72 eV for P on H (3+, spin 1/2), 0.82 eV for Mg on O (2+), 2.65 eV for P on O (4+, spin 1/2), 0.69 eV for H on O (+), 2.35 eV for Mg on O (3+, spin 1/2), 1.63 eV for the PO₄ vacancy (2+, spin 1/2), 2.56 eV for Ca on O (3+, spin 1/2), 2.79 eV for O on H (3+), 2.01 eV for O on H (2+, spin 1/2), 2.08 eV for P on Mg (2+, spin 1/2), 3.27 eV for P on O (3+), 2.79 eV for Ca on O (2+), 4.78 eV for O on Mg (2+), 2.42 eV for the O vacancy (+, spin 1/2), 2.68 eV for O on H (+), 6.21 eV for P on O (2+, spin 1/2), 4.38 eV for interstitial Mg (+, spin 1/2), 4.96 eV for O on Mg (+, spin 1/2), 5.64 eV for interstitial Ca (+, spin 1/2), 7.71 eV for Ca on O (+, spin 1/2), 8.70 eV for P on O (+) and 8.72 eV for O on P (+). Where a defect costs more at a greater charge, by these energies it never takes that charge with the Fermi level in the gap. For O on Ca (2+), a lower form of Mg on O (4+), P on O (7+) and P on Ca (3+) there is only a rough estimate from PBEsol, by which each would pin the Fermi level later. Interstitial H (+) has 1 O at 1.01 Å.", "n-type limit: 3.31 eV, counted from the conduction-band bottom into the gap. With the Fermi level there, the H vacancy (−) costs nothing. This is in the growth that favours n-type doping most, with chemical potentials, counted from the elements at 0 K, of −5.96 eV for Ca, −4.64 eV for Mg, −0.71 eV for H, −4.12 eV for P and −1.87 eV for O, in equilibrium with H₂ gas at 1000 K and 1 bar, solid Ca₅(PO₄)₃(OH) from the Materials Project, solid Mg₃(PO₄)₂ from the Materials Project and solid Mg₇(HPO₄)₄(PO₄)₂ from the Materials Project.", "In that growth, with the Fermi level at the conduction-band bottom, the formation energies, in the order in which the acceptors would pin it, are −3.31 eV for the H vacancy (−), −6.58 eV for the Ca vacancy (2−), −6.14 eV for the Mg vacancy (2−), −3.03 eV for H on Mg (−), −2.98 eV for H on Ca (−), −6.87 eV for O on H (3−), −4.37 eV for interstitial O (2−), −8.10 eV for O on Ca (4−), −6.03 eV for O on Ca (3−, spin 1/2), −8.03 eV for H on P (4−), −9.91 eV for the P vacancy (5−), −7.43 eV for the P vacancy (4−, spin 1/2), −5.23 eV for Mg on P (3−), −4.99 eV for H on P (3−, spin 1/2), −2.87 eV for O on Ca (2−), −2.76 eV for O on H (2−, spin 1/2), −4.96 eV for O on P (4−, spin 1/2), −1.25 eV for Mg on P (2−, spin 1/2), −1.03 eV for O on Mg (2−), −0.09 eV for interstitial O (−, spin 1/2), −0.11 eV for O on P (3−), 0.05 eV for the Ca vacancy (−, spin 1/2), 0.13 eV for interstitial H (−), 0.36 eV for O on H (−), 0.51 eV for the Mg vacancy (−, spin 1/2), 6.15 eV for Ca on O (5−, spin 1/2), 2.68 eV for O on P (2−, spin 1/2), 4.23 eV for P on O (3−), 6.23 eV for Ca on O (4−), 1.92 eV for O on Ca (−, spin 1/2), 7.72 eV for Ca on O (3−, spin 1/2), 2.68 eV for O on Mg (−, spin 1/2), 5.81 eV for P on O (2−, spin 1/2), 6.21 eV for Mg on O (2−), 9.10 eV for Ca on O (2−, spin 1), 5.84 eV for P on O (−), 7.49 eV for O on P (−) and 7.76 eV for Mg on O (−, spin 1/2). For a lower form of O on Ca (4−), O on Mg (4−), a lower form of O on H (3−), O on P (5−), O on P (7−), a lower form of Ca on O (2−, spin 1), a lower form of Ca on O (4−) and Mg on O (4−) there is only a rough estimate from PBEsol, by which each would pin the Fermi level later. Around the H vacancy (−), its nearest O (at first 1.00 Å away) moves about 0.05 Å inwards.", "HSE06 often falls short in a gap this wide. DD-RSH-CAM, a hybrid whose exact exchange follows the crystal's screening in r²SCAN, puts the band edges 9.9 eV apart, by our DFT code and without spin–orbit coupling. In oxides that is often 0.5 eV or more too wide. With its edges in place of HSE06's, the same defects would give a p-type limit of 3.33 eV and an n-type limit of 4.00 eV. That can't be trusted across so large a difference, but the limits from HSE06 are probably too hopeful.", "O on Ca (4+), O on Ca (3+), O on Mg (4+), O on Mg (3+), O on P (3+) and O on P (2+) are left out, since each doesn't hold that charge here, and takes electrons from the valence band or from distant atoms. Ca on O (−) is left out, since it doesn't hold that charge here, and gives electrons to the conduction band or to distant atoms. Whether a defect holds a charge was tested only in PBEsol or r²SCAN, so a state that is left out might be held with the Fermi level between r²SCAN's band edge and HSE06's. One of the runs for O on Mg (4−) gave no usable energy, so a cheaper form may have been missed. A hole or an electron in a wide orbital that is made of a band's own states is taken to move with that band's edge from r²SCAN to HSE06. The formation energies above include that change, which is 0.83 eV for the Ca vacancy (−, spin 1/2) and 0.83 eV for the Mg vacancy (−, spin 1/2)."]}, "run_times": {"this_property": ["Our DFT code, r²SCAN single point (19 atoms, 60 k-points): 15 s on 4 vCPUs (Intel Xeon).", "Our DFT code, HSE06 single point with band energies (19 atoms, 36 k-points, bands at 1 k-point): 45 s on 16 vCPUs (Intel Xeon).", "Our DFT code, r²SCAN single point with band energies (19 atoms, 120 k-points, bands at 4 k-points): 6 s on 16 vCPUs (Intel Xeon).", "Our DFT code, r²SCAN DFPT Γ-point phonons, permittivity and Born charges with their ground state (19 atoms, 60 k-points, further k-points of its own for the field's response): 32 s on 16 vCPUs (AMD EPYC).", "pydefect, finite-size charge corrections, 265 runs: 2 to 5 s each on 4 vCPUs, summing to 11 min.", "Our DFT code, r²SCAN DFPT permittivity and Born charges with their ground state (19 atoms, 60 k-points, further k-points of its own for the field's response): 14 s on 16 vCPUs (AMD EPYC).", "Our DFT code, RPA@r²SCAN dielectric matrix at one q-point with its ground state (19 atoms, 4 k-points, 771 empty bands, 150 eV screening cutoff): 24 s on 16 vCPUs (Intel Xeon).", "Our DFT code, DD-RSH-CAM single point (19 atoms, 36 k-points): 35 s on 16 vCPUs (Intel Xeon).", "Our DFT code, DD-RSH-CAM's screened stand-in single point with band energies (19 atoms, 36 k-points, bands at 1 k-point): 55 s on 16 vCPUs (Intel Xeon).", "Its runs, timed or not, include those on the perfect crystal, and any on an element, but not those behind its hull of competing phases."]}}